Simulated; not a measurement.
{"formula": "YbAg", "space_group": "Pnma", "property": "orbital make-up of the electronic states", "method": {"name": "r²SCAN, with Löwdin's projections of the states", "program": "our DFT code", "known_error": "In our tests on 61 crystals, our DFT code and VASP agreed within 0.05 eV on a centre and 1 point on a share nine times in ten, but another choice of orbitals often changes a share by 10 to 60% of itself, and typically moves a centre by 0.1 eV, or by 0.3 for an early metal's d and 0.7 for a metal's p."}, "notes": ["Our DFT code projects the states on free atoms' orbitals, made orthogonal by Löwdin's method, and our own script averages over energy, so counts and shares are approximate.", "A shell's centre is the mean energy of the middle 80% of its filled states, over all its element's atoms, and its marks are the means around their 10% and 90% points. Its count includes its share of the bonds, so a formally empty shell has one too.", "Energies are from the Fermi level, and states are counted down to −12 eV, or −17 for Yb 5d. A shell may have gaps between its marks, so its centre is a mean and needn't be a level. Weight in a distant band can pull a mark far out, and the centre too.", "Densities of states are of both spins, and are converged to about 5%, except beside narrow peaks and in dips. Those at the Fermi level are averaged over about 0.1 eV, so beside a steep edge they take in its tail.", "The rest of the states lies in shells that aren't named, such as most elements' outer s, or in no orbital, as between the atoms. Most metals' empty p shells aren't projected on, so their neighbours' counts and shares take in part of that weight.", "The d shell of Yb is wide enough to take in part of the neighbours' states, so its weight in the filled states and at the Fermi level can be too high.", "These states are calculated without spin–orbit coupling, which would split Yb 4f.", "The remaining notes are on the crystal's structure and ground state.", "r²SCAN binds trivalent Yb too weakly, by about 0.6 eV for each Yb atom beyond its usual error, and divalent YbCl₂ by 0.4, in our tests against measurement. It also puts Yb's filled 4f levels too high, which narrows the gap of a compound of divalent Yb or closes it."], "values": {"filled_shells": {"Yb 5d": {"electrons_per_atom": 1.7, "centre_eV": -2.32, "lower_mark_eV": -5.5, "upper_mark_eV": -0.3}, "Yb 4f": {"electrons_per_atom": 13.8, "centre_eV": -0.31, "lower_mark_eV": -0.4, "upper_mark_eV": -0.2}, "Ag 4d": {"electrons_per_atom": 9.8, "centre_eV": -5.33, "lower_mark_eV": -5.9, "upper_mark_eV": -4.7}}, "states_at_the_fermi_level_per_eV_per_atom": 0.79, "mean_states_per_eV_per_atom_in_ranges_from_the_fermi_level": {"−1.5 to 0 eV": 4.96, "−0.3 to 0 eV": null, "0 to 0.3 eV": 0.69, "0 to 1.5 eV": 0.75}, "shares_at_the_fermi_level_percent": {"Yb 4f": 44, "Yb 5d": 36, "Ag 4d": 2, "the rest": 17}, "states_at_the_fermi_level_per_eV_per_atom_of_its_element": {"Yb 5d": 0.58, "Yb 4f": 0.71, "Ag 4d": 0.03}}, "structure": {"cell": {"a": 7.412, "b": 4.622, "c": 5.884}, "sites": [["Yb", "4c", 0.1796, 0.25, 0.137], ["Ag", "4c", 0.038, 0.25, 0.6379]], "relaxed_in": "r²SCAN", "starting_structure": "a calculated one from the Materials Project"}, "ground_state": {"method": "r²SCAN", "program": "our DFT code", "energy_above_hull_meV_per_atom": 0, "magnetic_order": "none"}, "notes_on_the_results": {"notes": ["No value is given for the mean density of states from −0.3 to 0 eV, since the k-mesh may be too coarse for it.", "Within 1.5 eV of the Fermi level the density of states, per eV and atom and averaged over about 0.1 eV, is highest (32.69) at −0.30 eV. It stays above half of that from −0.42 to −0.23 eV. Within 1.5 eV of the Fermi level it is lowest (0.26) at the lower end of that range."]}, "run_times": {"this_property": ["Our DFT code, r²SCAN single point with density of states (8 atoms, 240 k-points, 1,386-point k-mesh for the density of states): 36 s on 16 vCPUs (AMD EPYC)."]}}